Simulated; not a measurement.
{"formula": "CsPb2Br5", "space_group": "I4/mcm", "property": "the gap and the moments in a hybrid functional", "method": {"name": "a hybrid functional, starting from the crystal as relaxed in r²SCAN+rVV10", "program": "dft", "settings": {"hybrid": "r2SCAN0"}, "run_in": "r²SCAN0", "as_run": ["The DFT code calculated the crystal as relaxed in r²SCAN+rVV10, with no atom moved, in r²SCAN0, which has 25% exact exchange at every range, with the rest of exchange and correlation from r²SCAN."], "in_general": "Bands and any moments are made self-consistent in the hybrid from the ground state's magnetic order, with atoms held and without spin–orbit coupling. The less a crystal screens, the more exact exchange it needs. In our tests against 125 nonmagnetic solids' measured gaps, HSE06 was mostly nearer where PBE0 gave under 5 eV, which averaged 0.5 too wide. PBE0 was nearer above. Beyond 6.5 eV both fell short. The DFT code gives the levels and the moments, and our own scripts find the band edges among them.", "caveats": ["Spin–orbit coupling, which is left out, may narrow this gap. In our tests on 186 insulators with lead, pooled over methods from PBE and r²SCAN to hybrids and G₀W₀, it took 0.3 eV off the gap in the median, and up to 1.4."]}, "notes": ["The DFT code calculated the crystal as relaxed in r²SCAN+rVV10, with no atom moved, in r²SCAN0, which has 25% exact exchange at every range, with the rest of exchange and correlation from r²SCAN."], "values": {"band_gap_by_r²SCAN0_in_eV": 4.83}, "structure": {"cell": {"a": 8.452, "c": 14.983}, "sites": [["Cs", "4a", 0, 0, 0.25], ["Pb", "8h", 0.1653, 0.6653, 0], ["Br", "4c", 0, 0, 0], ["Br", "16l", 0.1527, 0.6527, 0.3691]], "relaxed_in": "r²SCAN+rVV10", "starting_structure": "a calculated one from the Materials Project"}, "notes_on_the_results": {"notes": ["Band gap (r²SCAN0): 4.83 eV, indirect, from a point near k = (0.53, 0, 0.02) to the zone-boundary point k = (0, 0, 1). The least direct gap is 5.08 eV, at a point near k = (0.07, 0.07, 1). Spin–orbit coupling, which is left out, may narrow this gap. In our tests on 186 insulators with lead, pooled over methods from PBE and r²SCAN to hybrids and G₀W₀, it took 0.3 eV off the gap in the median, and up to 1.4. r²SCAN+rVV10's own gap is 3.40 eV, and its least direct gap is 3.63 eV. Here k is in the reciprocal axes of the conventional cell."]}, "run_times": {"this_calculation": ["r²SCAN0 single point with band energies (16 atoms, 16 k-points, bands at 5 k-points): 35 s on 16 vCPUs (AMD EPYC)."]}}